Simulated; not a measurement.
{"material": "amorphous Zn₅₄Mg₁₇In₁₅W₁₄ oxide", "family": "amorphous oxide semiconductors", "design": {"base": "Zn", "second": "In", "second_percent": 15, "third": "Mg", "third_percent": 17, "fourth": "W", "fourth_percent": 14}, "nominal_atomic_percent": {"In": 6.37, "Mg": 7.22, "O": 57.54, "W": 5.94, "Zn": 22.93}, "method": "One cell of this glass, which learned potentials quenched from the melt and DFT then relaxed. One cell's values scatter about the glass's. Springs kept the hot anions from pairing. So fast a quench leaves more disorder than a real glass has, and the composition may really crystallise or unmix. VASP then calculated the cells in r²SCAN+rVV10 at one k-point, without spin. A cell counts as relaxed if no force is over 0.15 eV/Å. A learned potential proposes how the ions follow a strain or a field, and directions in which it slides are pinned. That can leave one cell's modulus a fifth too high. The moduli are Voigt's averages, an upper bound. Neighbours are counted within 1.32 times the cation's usual distance to its three nearest anions, and their means are over the cations. The mean bond length averages each kind of bond's median. The formation energy is from the elements' crystals and molecules, whose runs had their own cutoff and k-meshes, with no correction. The electrons' responses are plain r²SCAN's. The spectrum is of independent electrons on a finer mesh, with the empty bands raised by HSE06's shift. Tauc's line is fitted where α is 30,000 to 200,000 per cm, and no gap is given where it ends well below the cells' lowest transitions. The index is at 633 nm, from ε∞ in a finite field, with that spectrum's dispersion.", "check_against_measurements": {"summary": "Against measurements on dense films and bulk glasses of oxides and oxynitrides, this method's mean error, and its root-mean-square error in a change, were: density 1% low and 5% (45 cases); Young's modulus 18% low and 21% (29 cases); index 1% high and 3% (34 cases); dielectric constant κ 3% low and 37% (76 cases); Tauc gap 13% low and 23% (31 cases, and 1 with no value). Over amorphous materials of all sorts, they were 1% high and 2% for 50 bond lengths, and 1% high and 13% for 53 coordination numbers. No formation energy or thermal conductivity was compared.", "properties": {"density": {"bar": "met", "least_change_taken_as_resolved": "12%"}, "Young's modulus": {"bar": "missed, with an error in a change of 21% (23% among films), against a bar of 11% and 64% for predicting no change", "least_change_taken_as_resolved": "26%"}, "refractive index": {"bar": "missed, with an error in a change of 4.1% among films, against a bar of 3.5% and 19% for predicting no change", "least_change_taken_as_resolved": "7%"}, "dielectric constant κ": {"bar": "missed, with an error in a change of 37% (45% among films), against a bar of 15% and 90% for predicting no change", "least_change_taken_as_resolved": "57%"}, "mean bond length": {"bar": "missed, with an error in a change of 2.7% among films, against a bar of 2% and 22% for predicting no change", "least_change_taken_as_resolved": "4%"}, "mean coordination number": {"bar": "missed, with an error in a change of 13% (15% among films), against a bar of 10% and 69% for predicting no change", "least_change_taken_as_resolved": "17%"}}}, "atoms_in_the_cell": {"In": 6, "Mg": 8, "O": 58, "W": 6, "Zn": 23}, "density_g_per_cm3": 6.04, "youngs_modulus_gpa": 104.793, "mean_coordination": 4.814, "mean_bond_length_angstrom": 2.008, "formation_energy_ev_per_atom": -2.009, "bulk_modulus_gpa": 104.293, "shear_modulus_gpa": 39.321, "failures": [], "structure_from_the_learned_potential": {"cubic_cell_side_angstrom": 10.715, "positions_angstrom": {"In": [[2.344, 4.931, 8.879], [5.029, 8.837, 2.183], [2.213, 10.649, 1.557], [2.218, 3.127, 1.578], [5.013, 5.667, 2.888], [4.67, 7.093, 9.188]], "Mg": [[10.186, 7.162, 7.979], [0.007, 10.275, 4.023], [7.683, 5.989, 5.177], [8.971, 8.617, 5.816], [8.389, 4.415, 2.475], [5.049, 1.145, 2.445], [5.685, 9.136, 5.203], [3.622, 2.096, 9.681]], "O": [[5.451, 2.634, 3.777], [6.081, 5.816, 10.184], [8.789, 5.696, 8.874], [0.347, 0.369, 8.695], [9.018, 5.255, 0.762], [6.328, 7.265, 2.151], [0.709, 6.692, 2.416], [7.08, 1.651, 5.727], [8.793, 8.587, 7.87], [3.613, 7.268, 2.546], [1.889, 9.728, 3.447], [4.243, 10.285, 0.994], [0.372, 5.241, 8.127], [1.373, 7.24, 5.049], [10.212, 2.915, 6.033], [8.645, 8.19, 1.144], [8.793, 0.447, 10.698], [2.368, 2.874, 8.299], [3.666, 8.957, 8.848], [1.067, 8.43, 7.726], [5.979, 9.902, 6.94], [7.593, 4.484, 6.634], [1.149, 9.226, 0.386], [0.2, 4.933, 4.639], [9.901, 8.462, 3.953], [2.857, 6.684, 10.183], [8.242, 1.194, 7.966], [2.4, 3.391, 5.222], [4.805, 0.949, 8.694], [10.414, 0.202, 1.95], [5.049, 2.276, 0.735], [5.075, 3.252, 6.528], [3.645, 4.643, 1.671], [2.829, 0.444, 6.332], [8.862, 6.13, 3.421], [0.888, 1.246, 4.556], [8.858, 0.805, 3.894], [4.2, 4.06, 9.763], [3.058, 1.511, 2.717], [6.085, 6.836, 7.611], [6.283, 8.768, 9.938], [8.533, 2.581, 1.712], [0.563, 3.265, 2.832], [7.279, 8.074, 4.887], [7.832, 3.866, 4.243], [10.058, 10.338, 6.046], [1.991, 1.615, 0.105], [9.556, 6.657, 5.965], [4.871, 10.219, 3.762], [4.006, 8.075, 5.6], [5.71, 5.352, 4.789], [7.059, 0.032, 1.915], [0.027, 6.916, 10.075], [1.167, 4.594, 0.095], [3.44, 6.088, 7.55], [6.962, 3.358, 9.81], [9.977, 3.249, 9.64], [6.437, 4.521, 1.727]], "W": [[10.605, 6.649, 4.119], [6.378, 3.23, 5.175], [0.777, 3.018, 4.642], [8.687, 0.889, 2.131], [10.129, 5.121, 10.051], [5.64, 3.895, 0.173]], "Zn": [[4.879, 10.158, 9.902], [3.347, 2.424, 6.693], [9.353, 10.36, 8.067], [8.025, 7.963, 3.074], [9.602, 4.653, 6.813], [10.668, 10.627, 10.534], [2.791, 8.163, 4.052], [8.431, 2.09, 9.635], [6.907, 8.558, 7.997], [4.078, 10.094, 7.337], [6.367, 1.042, 7.539], [1.879, 8.314, 9.522], [2.393, 7.494, 6.73], [0.797, 2.186, 9.12], [10.549, 7.889, 1.075], [1.117, 10.316, 7.001], [9.011, 1.355, 5.998], [2.386, 6.196, 1.278], [3.023, 0.384, 4.373], [4.822, 6.304, 6.187], [7.684, 9.591, 0.177], [7.434, 6.723, 0.525], [6.996, 5.215, 8.297]]}}, "structure_relaxed_by_dft": {"cubic_cell_side_angstrom": 10.67, "positions_angstrom": {"In": [[2.286, 4.892, 8.893], [5.032, 8.762, 2.187], [2.211, 10.516, 1.632], [2.189, 3.06, 1.536], [5.004, 5.605, 2.86], [4.638, 7.037, 9.125]], "Mg": [[10.138, 7.159, 7.958], [0.023, 10.274, 4.036], [7.618, 6.119, 5.258], [8.939, 8.652, 5.826], [8.32, 4.364, 2.466], [5.054, 1.114, 2.509], [5.642, 9.065, 5.23], [3.271, 1.965, 9.451]], "O": [[5.355, 2.623, 3.844], [5.892, 5.757, 10.223], [8.668, 5.787, 8.932], [0.407, 0.56, 8.482], [8.975, 5.219, 0.803], [6.31, 7.201, 2.158], [0.641, 6.617, 2.411], [6.946, 1.619, 5.806], [8.777, 8.603, 7.889], [3.582, 7.197, 2.522], [1.887, 9.65, 3.535], [4.224, 10.193, 1.023], [0.325, 5.232, 8.07], [1.412, 6.982, 5.014], [10.277, 2.797, 6.208], [8.621, 8.113, 1.148], [8.925, 0.46, 10.639], [2.232, 2.912, 8.086], [3.675, 8.905, 8.827], [1.076, 8.419, 7.649], [5.956, 9.809, 6.975], [7.638, 4.476, 6.529], [1.106, 9.288, 0.313], [10.638, 4.829, 4.783], [9.916, 8.412, 3.967], [2.827, 6.65, 10.142], [8.227, 1.207, 7.982], [2.441, 3.501, 5.109], [4.726, 0.947, 8.696], [10.435, 0.197, 2.034], [5.266, 2.176, 0.845], [5.089, 3.486, 6.555], [3.663, 4.542, 1.654], [2.879, 0.509, 6.307], [8.76, 6.068, 3.485], [0.915, 1.292, 4.548], [8.796, 0.893, 3.899], [4.001, 3.824, 9.824], [3.062, 1.48, 2.71], [6.095, 6.708, 7.571], [6.309, 8.71, 9.95], [8.561, 2.567, 1.617], [0.587, 3.337, 2.838], [7.282, 8.118, 4.855], [7.863, 3.615, 4.179], [10.019, 10.311, 5.987], [1.929, 1.475, 0.166], [9.503, 6.736, 5.983], [4.882, 10.147, 3.769], [4.02, 7.926, 5.583], [5.792, 5.332, 4.729], [7.126, 10.629, 1.882], [0.06, 6.89, 10.001], [1.129, 4.573, 0.141], [3.41, 6.003, 7.549], [6.846, 3.387, 9.656], [9.886, 3.299, 9.467], [6.409, 4.468, 1.719]], "W": [[10.519, 6.619, 4.098], [6.39, 3.234, 5.168], [0.798, 3.072, 4.634], [8.714, 0.881, 2.117], [10.041, 5.112, 10.022], [5.534, 3.812, 0.192]], "Zn": [[4.895, 10.106, 9.906], [3.423, 2.547, 6.591], [9.379, 10.349, 8.126], [7.988, 7.937, 3.038], [9.606, 4.701, 6.669], [0.255, 0.379, 10.401], [2.785, 8.055, 4.068], [8.348, 2.121, 9.682], [6.895, 8.443, 8.006], [4.059, 10.08, 7.346], [6.353, 0.984, 7.619], [1.865, 8.299, 9.477], [2.391, 7.42, 6.699], [0.355, 2.465, 8.06], [10.52, 7.944, 0.995], [1.144, 10.294, 6.905], [8.912, 1.337, 5.962], [2.357, 6.117, 1.268], [3.047, 0.402, 4.38], [4.785, 6.056, 6.195], [7.792, 9.559, 0.127], [7.347, 6.683, 0.481], [6.978, 5.039, 8.265]]}}, "run_times": ["melt and quench on the learned potential PET-MAD-S 1.6 (with VASP's single points, to correct its pressure), 6 runs (97 to 101 atoms): 3,045 to 11,017 s each on 16 vCPUs (AMD EPYC).", "r²SCAN+rVV10 relaxation in VASP, 6 runs (97 to 101 atoms): 2,027 to 11,289 s each on 16 vCPUs (AMD EPYC, Intel Xeon).", "r²SCAN response to a field in VASP, 4 runs (97 to 99 atoms): 1,750 to 3,673 s each on 16 vCPUs (AMD EPYC, Intel Xeon).", "r²SCAN+rVV10 force constants in VASP, 4 runs (97 to 99 atoms): 1,869 to 2,850 s each on 16 vCPUs (AMD EPYC, Intel Xeon).", "r²SCAN+rVV10 elastic constants in VASP, 6 runs (97 to 101 atoms): 2,986 to 7,042 s each on 16 vCPUs (AMD EPYC, Intel Xeon).", "HSE06 levels in VASP, 4 runs (97 to 99 atoms): 167 to 422 s each on 16 vCPUs (AMD EPYC, Intel Xeon).", "r²SCAN optical spectrum in VASP, 4 runs (97 to 99 atoms): 1,290 to 2,205 s each on 16 vCPUs (AMD EPYC)."]}